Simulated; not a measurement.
{"formula": "Hg2SnS2Br2", "space_group": "P2_1/c", "property": "relaxed structure and formation energy", "method": {"name": "r²SCAN+rVV10", "program": "dft", "known_error": "On compounds with a large volume per atom in our tests, it missed measured formation enthalpies by 0.06 eV per atom and volumes by 1.7% on average. Its competing phases and elements may have used any of our builds. Put on one zero, their energies agreed within 0.13 meV per atom in nine of ten, but about one magnetic run in fifty ended in another state."}, "notes": ["A learned potential took the relaxation's first steps, and DFT finished it. No distortion of lower symmetry was looked for, except any that an order of spins or orbitals brings, so the crystal may be unstable against one.", "The values with spin–orbit coupling rest on a further run, with no atom moved. All the others leave it out.", "The hull is built from a list of measured and predicted phases of these elements, in the same method. Most of those were relaxed by a learned potential and then loosely by DFT, which in a few left the potential's cell as it was.", "A label such as Hg1 counts that element's sites, in the structure's order.", "The gap in r²SCAN+rVV10 is typically 20 to 30% too narrow, by our tests."], "caution": "Some of these results are doubtful; see the notes after them.", "values": {"formation_energy_eV_per_atom": -0.497, "energy_above_hull_meV_per_atom": 8, "cohesive_energy_eV_per_atom": 2.51, "band_gap_eV": 2.09, "gap_is_direct": false, "least_direct_gap_eV": 2.25, "density_g_per_cm3": 6.34, "volume_Å3_per_atom": 27.83, "magnetic_order": "none", "formation_energy_with_spin_orbit_eV_per_atom": -0.496, "band_gap_with_spin_orbit_eV": 2.08, "least_direct_gap_with_spin_orbit_eV": 2.23, "dimensions_of_bonding": 3, "is_polar": false, "nearest_neighbours_Å": {"Hg–S": 2.36, "Sn–Br": 2.82}, "neighbours": {"Hg1": "3 S (1 at 2.37, 1 at 2.38 and 1 at 2.97 Å, the nearest two 173° apart) and 2 Br at 3.38 and 3.40 Å [1 more Br at 3.67 Å]", "Hg2": "2 S at 2.36 Å (174° apart) and 3 Br (1 at 3.28, 1 at 3.30 and 1 at 3.35 Å) [1 more Br at 3.59 Å]", "Sn": "3 Br (1 at 2.82, 1 at 2.95 and 1 at 2.96 Å) and 3 S (2 at 2.91 and 1 at 3.24 Å)", "S1": "3 Hg (1 at 2.36, 1 at 2.38 and 1 at 2.97 Å, the nearest two 102° apart) and 1 Sn at 2.91 Å", "S2": "2 Hg at 2.36 and 2.37 Å (95° apart) and 2 Sn at 2.91 and 3.24 Å", "Br1": "1 Sn at 2.96 Å and 4 Hg at 3.28 to 3.40 Å", "Br2": "2 Sn at 2.82 and 2.95 Å (98° apart) and 1 Hg at 3.35 Å"}, "shortest_distances_of_other_pairs_Å": {"Hg–Hg": 3.48, "Hg–Sn": 3.9}, "lowest_mixture_of_other_formulas": [{"formula": "HgBr", "space_group": "I4/mmm", "share_of_atoms": 0.571, "formation_energy_eV_per_atom": -0.492, "structure_is_from": "the Materials Project"}, {"formula": "SnS2", "space_group": "P-3m1", "share_of_atoms": 0.429, "formation_energy_eV_per_atom": -0.521, "structure_is_from": "the Materials Project"}], "energy_above_that_mixture_meV_per_atom": 8}, "structure": {"cell": {"a": 9.296, "b": 8.065, "c": 12.506, "beta": 123.79}, "sites": [["Hg", "4e", 0.0845, 0.1806, 0.1249], ["Hg", "4e", 0.2643, 0.0567, 0.8898], ["Sn", "4e", 0.3555, 0.5859, 0.0791], ["S", "4e", 0.2027, 0.5844, 0.5254], ["S", "4e", 0.3543, 0.1889, 0.7678], ["Br", "4e", 0.0535, 0.1084, 0.3795], ["Br", "4e", 0.3956, 0.6744, 0.8786]], "relaxed_in": "r²SCAN+rVV10", "before_relaxation": {"source": "a calculated one from the Materials Project", "space_group": "P2_1/c", "cell": {"a": 9.608, "b": 8.241, "c": 12.903, "beta": 123.58}, "sites": [["Hg", "4e", 0.0867, 0.1834, 0.1239], ["Hg", "4e", 0.2547, 0.0528, 0.8838], ["Sn", "4e", 0.3572, 0.5848, 0.0748], ["S", "4e", 0.1952, 0.5866, 0.5183], ["S", "4e", 0.3473, 0.1827, 0.7656], ["Br", "4e", 0.0677, 0.1011, 0.3867], ["Br", "4e", 0.4026, 0.674, 0.8827]]}}, "notes_on_the_results": {"notes": ["Through its 3 S and 2 Br, Hg1 shares edges with 4 Hg and 1 Sn, and corners with 3 Hg (Hg–Br–Hg 135 to 139°) and 4 Sn. Through its 2 S and 3 Br, Hg2 shares edges with 3 Hg and 1 Sn, and corners with 3 Hg (Hg–Br–Hg 123 to 135°) and 5 Sn. Through its 3 S and 3 Br, Sn shares edges with 2 Hg and 1 Sn, and corners with 9 Hg and 2 Sn (Sn–S–Sn 122°).", "The formation energy is relative to solid Hg, grey Sn, orthorhombic S₈ and solid Br₂.", "Learned potentials relaxed some other structures of this formula and put them higher, and DFT didn't calculate them, so one may still be lower.", "No moments survive from a start with parallel spins.", "The band gap is indirect, from a point near k = (0.5, 0.3, 0) to a point near k = (0, 0.23, 0). The least direct gap lies at a point near k = (0, 0.23, 0). Here k is in the reciprocal axes of the conventional cell."]}, "run_times": {"relaxation_and_ground_state": ["r²SCAN+rVV10 single point, 2 runs (28 atoms): 20 s (8 k-points) and 43 s (18 k-points, spin-polarised) on 4 vCPUs (Intel Xeon).", "r²SCAN+rVV10 relaxation (28 atoms, 18 k-points, 9 steps): 72 s on 4 vCPUs (Intel Xeon 6975P-C).", "r²SCAN+rVV10 relaxation (28 atoms, 54 k-points, 2 steps): 20 s on 16 vCPUs (AMD EPYC).", "r²SCAN+rVV10 single point with band energies, 2 runs (28 atoms, 18 k-points): 36 s (bands at 31 k-points) and 94 s (bands at 61 k-points) on 4 vCPUs (Intel Xeon).", "r²SCAN+rVV10 single point with band energies (28 atoms, 18 k-points, bands at 36 k-points): 12 s on 16 vCPUs (AMD EPYC).", "r²SCAN+rVV10+SOC single point with band energies (28 atoms, 8 k-points, bands at 14 k-points): 35 s on 16 vCPUs (AMD EPYC).", "Together these used 36 vCPU-minutes."]}}